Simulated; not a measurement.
{"formula": "La4Mg", "space_group": "I4/mmm", "property": "magnetic moments under pressure", "method": {"name": "r²SCAN, from cells of slightly less and more volume with the shape and atoms relaxed, at 0 K", "program": "dft", "known_error": "In our tests of r²SCAN on three strongly magnetic metals, the net moment's fall with pressure was within 12% of the measured one in two of them, but three times too small in YFe₂, and in 29 crystals whose d ln m/d ln V was 1 or more, another meta-GGA found no magnetic order in half, and typically differed by a factor of two in the rest."}, "notes": ["The remaining notes are on the crystal's structure and ground state.", "r²SCAN can give a metal moments that are too large, or that the real one lacks, and can choose the wrong order."], "structure": {"cell": {"a": 3.853, "c": 24.133}, "sites": [["La", "4e", 0, 0, 0.1958], ["La", "4e", 0, 0, 0.4117], ["Mg", "2a", 0, 0, 0]], "relaxed_in": "r²SCAN", "starting_structure": "a calculated one from the Materials Project"}, "values": {"log_moment_slope_with_log_volume": 1.38, "hydrostatic_bulk_modulus_GPa": 26.9}, "ground_state": {"method": "r²SCAN", "program": "dft", "energy_above_hull_meV_per_atom": 0, "magnetic_order": "ferromagnetic"}, "notes_on_the_results": {"notes": ["With 2% less and more volume (steps of 0.02 in ln V), and the shape and atoms relaxed, in the same magnetic order, the pressure changes by +0.55 and −0.52 GPa, which is a bulk modulus of 26.9 GPa. Each 1% of volume changes a by 0.39% and c by 0.22%.", "The integral of the spin density's size, which is 0.60 μB per atom, changes by −2.86% when squeezed and by +2.65% when stretched, so d ln m/d ln V is 1.38. The net moment changes by −0.036 and +0.041 μB per formula unit."]}, "run_times": {"this_property": ["r²SCAN relaxation in a fixed cell, 5 runs (5 atoms, 484 k-points, spin-polarised): from 18 s (1 step) to 30 s (3 steps) on 16 vCPUs (AMD EPYC), summing to 2.0 min."]}}